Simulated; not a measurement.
{"formula": "Ga7AlO12", "space_group": "P-1", "property": "elastic stiffness", "method": {"name": "r²SCAN, from the stresses under strains of about 1% with the atoms relaxed, at 0 K", "program": "dft", "known_error": "In our tests of r²SCAN on semiconductors and insulators without moments, the bulk modulus was typically 6% from the measured one (167 crystals), and the shear modulus 4%, mostly too high (57)."}, "notes": ["The constants are the independent ones, in Voigt's notation, with x along a and y in the plane of a and b.", "The first three moduli are a polycrystal's, as Hill's means of Reuss's and Voigt's bounds, and they give the sound speeds and the Debye temperature. The hydrostatic bulk modulus is a single crystal's, in the limit of zero pressure. The minimum conductivity is Cahill's estimate of what vibrations alone would carry in the same solid fully disordered, at high temperature, and isn't the crystal's.", "An elastically stable crystal can still have unstable vibrations.", "The remaining notes are on the crystal's structure and ground state.", "The gap in r²SCAN is typically 20 to 30% too narrow, by our tests."], "structure": {"cell": {"a": 7.48, "b": 7.593, "c": 8.363, "alpha": 72.73, "beta": 75.3, "gamma": 67.4}, "sites": [["Ga", "2i", 0.0273, 0.291, 0.2881], ["Ga", "2i", 0.0935, 0.0899, 0.7048], ["Ga", "2i", 0.1635, 0.6586, 0.0444], ["Ga", "2i", 0.2259, 0.4576, 0.4614], ["Ga", "2i", 0.2768, 0.0415, 0.0368], ["Ga", "2i", 0.3427, 0.8434, 0.4545], ["Ga", "2i", 0.4102, 0.4113, 0.7969], ["Al", "2i", 0.4709, 0.21, 0.2102], ["O", "2i", 0.0376, 0.3103, 0.5267], ["O", "2i", 0.0516, 0.276, 0.0557], ["O", "2i", 0.1235, 0.8831, 0.618], ["O", "2i", 0.1249, 0.8677, 0.1315], ["O", "2i", 0.197, 0.4721, 0.6954], ["O", "2i", 0.2207, 0.4358, 0.2195], ["O", "2i", 0.2924, 0.0622, 0.2753], ["O", "2i", 0.3099, 0.0189, 0.8047], ["O", "2i", 0.3752, 0.6338, 0.3697], ["O", "2i", 0.3802, 0.6229, 0.878], ["O", "2i", 0.4496, 0.2231, 0.4359], ["O", "2i", 0.4619, 0.1936, 0.9779]], "relaxed_in": "r²SCAN", "starting_structure": "an ordered model of a disordered alloy, made by putting other elements into a structure from the Materials Project or the Crystallography Open Database and relaxing it with the learned potential PET-OMat"}, "values": {"bulk_modulus_GPa": 185, "shear_modulus_GPa": 83.7, "young_modulus_GPa": 218, "poisson_ratio": 0.3, "elastically_stable": true, "elastic_constants_GPa": {"C11": 311, "C12": 108, "C13": 147, "C22": 295, "C23": 147, "C33": 268, "C44": 117, "C55": 105, "C66": 72.6, "C14": -9.6, "C15": 28.4, "C16": -25.4, "C24": 25.7, "C25": 7.9, "C26": 18.4, "C34": -2.9, "C35": -11.0, "C36": -16.5, "C45": -19.6, "C46": 1.5, "C56": 12.9}, "density_g_per_cm3": 5.68, "hydrostatic_bulk_modulus_GPa": 184, "bulk_modulus_bounds_GPa": [184, 186], "shear_modulus_bounds_GPa": [77.1, 90.3], "universal_anisotropy_index": 0.87, "bulk_over_shear_modulus": 2.21, "young_moduli_along_x_y_z_GPa": [208, 191, 154], "linear_compressibilities_along_x_y_z_per_TPa": [1.87, 1.86, 1.7], "longitudinal_sound_speed_km_per_s": 7.23, "transverse_sound_speed_km_per_s": 3.84, "mean_sound_speed_km_per_s": 4.29, "debye_temperature_K": 586, "minimum_lattice_thermal_conductivity_W_per_m_K": 1.7}, "ground_state": {"method": "r²SCAN", "program": "dft", "energy_above_hull_meV_per_atom": 2, "magnetic_order": "none"}, "run_times": {"this_property": ["r²SCAN relaxation in a fixed cell for the elastic constants, 13 runs (40 atoms, 48 k-points): from 16 s (1 step) to 41 s (5 steps) on 16 vCPUs (AMD EPYC), summing to 7.5 min."]}}